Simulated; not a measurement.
{"material": "amorphous Ge₃₆Se₄₂S₂₂", "nominal_atomic_percent": {"Ge": 36.0, "S": 22.0, "Se": 42.0}, "how_its_cells_were_made": "A learned potential (a NEP) cooled 6 melts of about 100 atoms (starting temperature 1200 K) at 0.7 K/ps, under 0.3 GPa, and another, PET-MAD, annealed them. VASP, in r²SCAN+rVV10 without spin, then relaxed each glass's atoms and volume at 0 K. The melts were cooled under a load, which was chosen to bring six trial glasses near their measured densities. So fast a quench leaves more disorder than a real glass has, and the composition may really crystallise or unmix.", "cell": "Number 1 of 6. One cell's values scatter about the glass's.", "atoms_in_the_cell": {"Ge": 36, "S": 22, "Se": 42}, "structure": {"method": "A learned potential's quench, last relaxed in r²SCAN+rVV10 by our DFT code.", "cubic_cell_side_angstrom": 14.382, "positions_angstrom": {"Ge": [[9.62, 2.79, 7.53], [10.09, 7.97, 6.8], [12.78, 0.18, 12.33], [12.38, 14.12, 6.27], [9.87, 12.91, 4.19], [2.86, 9.9, 3.45], [4.13, 6.26, 9.25], [2.68, 11.74, 6.68], [5.37, 10.0, 1.13], [0.48, 14.21, 0.08], [11.35, 14.22, 9.68], [2.55, 11.52, 13.6], [13.56, 8.67, 6.53], [13.97, 5.21, 0.51], [8.39, 8.86, 0.57], [0.32, 9.54, 11.48], [3.6, 13.58, 1.66], [10.85, 4.04, 1.66], [6.57, 3.33, 5.95], [2.56, 8.18, 6.36], [4.92, 0.15, 6.37], [8.73, 12.71, 0.57], [13.4, 8.12, 0.32], [5.06, 2.64, 0.42], [9.02, 5.55, 4.5], [13.16, 7.39, 9.84], [10.9, 10.53, 2.05], [11.02, 9.63, 10.91], [1.47, 0.67, 6.32], [5.89, 8.46, 10.44], [8.84, 2.18, 0.22], [11.0, 5.84, 7.76], [10.11, 11.81, 7.46], [2.18, 3.04, 0.03], [7.88, 10.75, 11.46], [3.68, 3.03, 7.81]], "S": [[11.75, 12.12, 3.38], [0.47, 3.92, 13.3], [7.29, 4.24, 4.02], [9.42, 13.44, 8.87], [6.34, 8.06, 1.41], [11.59, 8.42, 5.27], [3.71, 2.27, 13.02], [12.29, 6.34, 13.94], [3.93, 13.19, 13.67], [13.28, 6.36, 7.84], [0.87, 12.06, 0.64], [12.28, 11.97, 6.97], [8.98, 9.74, 2.7], [5.94, 7.33, 8.49], [11.27, 1.45, 11.25], [1.73, 11.52, 4.73], [4.17, 4.08, 9.73], [4.45, 3.99, 5.95], [4.58, 1.07, 8.36], [10.46, 0.36, 5.32], [10.57, 11.54, 0.06], [1.86, 11.12, 11.45]], "Se": [[13.28, 9.8, 9.52], [9.66, 9.69, 8.55], [12.52, 0.19, 0.26], [3.53, 9.43, 14.13], [13.15, 3.97, 2.35], [1.57, 1.3, 1.58], [8.12, 7.43, 5.63], [2.38, 9.84, 8.05], [5.77, 10.79, 10.25], [1.04, 7.05, 0.94], [5.05, 12.2, 6.63], [7.86, 8.29, 11.74], [3.26, 0.7, 4.78], [12.67, 1.08, 8.17], [4.07, 7.28, 11.39], [12.42, 12.6, 11.01], [1.44, 13.34, 7.94], [10.5, 3.67, 13.72], [5.53, 0.84, 1.8], [1.33, 2.77, 7.44], [9.75, 2.06, 2.41], [10.83, 4.46, 5.71], [3.59, 4.3, 1.45], [12.78, 9.11, 2.33], [11.04, 7.15, 10.76], [7.08, 11.11, 14.08], [8.15, 13.56, 2.69], [0.77, 0.43, 12.18], [2.34, 6.28, 7.75], [10.72, 4.18, 9.34], [0.72, 7.74, 4.91], [0.72, 7.22, 11.19], [8.65, 11.53, 5.67], [4.39, 8.67, 5.03], [6.97, 0.98, 5.55], [5.0, 11.4, 2.93], [7.61, 4.11, 7.86], [13.11, 9.93, 13.19], [9.9, 6.13, 2.37], [14.05, 0.4, 4.77], [8.6, 0.11, 13.39], [7.07, 3.68, 14.12]]}}, "density": {"method": "The volume that VASP's r²SCAN+rVV10 gave after the learned potential's quench.", "known_error": "It was about 4% under the measured density in 32 chalcogenide glasses and films.", "g_per_cm3": 3.7}, "thermal_conductivity": {"method": "Calculated by the harmonic theory of Allen and Feldman, in r²SCAN+rVV10 without spin, by our plane-wave PAW DFT code. That relaxed the cell's atoms again at its volume, to 0.003 eV/Å, and found its force constants by perturbation theory, at 300 eV and Γ. They were interpolated to 4×4×4 wavevectors, with the long-ranged forces of the Born charges. A mode's diffusivity sums its couplings to the others by the heat flux, and we gave that sum's delta function a Gaussian's standard deviation of 0.48 meV, which is four spacings of the lower half of the modes. The modes have Bose–Einstein statistics, and the structure is frozen at every temperature. Anharmonicity, the long free paths of sound waves, any electrons' heat and a film's interfaces are left out.", "known_error": "It usually reads low, and it failed its check on changes. For about 35 chalcogenide glasses and films at room temperature, it gave a median of about 0.75 of the measured value, and 0.6 to 1.15 for eight in ten. Most bulk selenides read about 0.7, as did Ge₂Sb₂Te₅, the best-measured film, while one laboratory's films and two Te-rich glasses mostly read high. It followed the changes among bulk Ge–Ga–Se glasses, but among like tellurides it did worse than assuming none. Other temperatures are unchecked, and many such glasses soften or crystallise below 600 K.", "at_300_k_w_per_m_k": 0.153, "along_x_y_and_z_at_300_k_w_per_m_k": [0.169, 0.163, 0.126], "by_temperature_w_per_m_k": {"100 K": 0.133, "150 K": 0.143, "200 K": 0.148, "250 K": 0.151, "300 K": 0.153, "400 K": 0.154, "500 K": 0.155, "600 K": 0.155}}, "dielectric_response": {"method": "Perturbation theory in r²SCAN+rVV10 by our DFT code, on one shifted k-point, with the ions' part from the harmonic modes at Γ. One soft mode can dominate that part in a cell.", "known_error": "These weren't checked against measurements, and defect levels in a quenched cell's gap can inflate them. In 99 chalcogenide cells the electronic constant was a median 6% above that of a method in VASP, and the static one 9%.", "electronic_dielectric_constant": 5.61, "static_dielectric_constant": 8.23, "mean_born_charges_e": {"Ge": 2.31, "S": -1.46, "Se": -1.21}}, "run_times": ["r²SCAN+rVV10 relaxation, perturbation theory with a field and Allen–Feldman sums in our DFT code (100 atoms): 837 s on 16 vCPUs (AMD EPYC)."]}